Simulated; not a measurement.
{"formula": "LaMgRh2Si2", "space_group": "P-3m1", "property": "Bader charges", "method": {"name": "r²SCAN, with Bader's analysis of the density", "program": "our DFT code", "known_error": "In our tests on over 100 crystals, our DFT code's and VASP's mean charges of an element differed by 0.01 e in the median, and by about 0.3 e at most, in perchlorates, where our DFT code's match a calculation with all the electrons."}, "notes": ["A Bader charge is not an oxidation state: in a salt it's usually smaller, and in an alloy it also counts how the atoms share the space.", "Our own script averages the atoms' charges, and gives any maximum of the density on a bond between two like atoms of a non-metal or metalloid to those atoms.", "Electrons between the atoms, as in an electride, count as an atom's unless the density has a maximum there."], "values": {"mean_charges_e": {"La": 1.55, "Mg": 1.61, "Rh": -1.37, "Si": -0.21}, "mean_basin_volumes_Å3": {"La": 22.9, "Mg": 5.0, "Rh": 22.1, "Si": 18.4}}, "structure": {"cell": {"a": 4.222, "c": 7.053}, "sites": [["La", "1a", 0, 0, 0], ["Mg", "1b", 0, 0, 0.5], ["Rh", "2d", "1/3", "2/3", 0.3647], ["Si", "2d", "1/3", "2/3", 0.7098]], "relaxed_in": "r²SCAN", "starting_structure": "a calculated one from the Alexandria database"}, "ground_state": {"method": "r²SCAN", "program": "our DFT code", "energy_above_hull_meV_per_atom": 23, "magnetic_order": "none"}, "run_times": {"this_property": ["Our DFT code, r²SCAN single point with Bader charges (6 atoms, 972 k-points): 18 s on 4 vCPUs (AMD EPYC)."]}}